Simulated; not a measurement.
{"formula": "Hg3SeS2", "space_group": "Cmc2_1", "property": "band gap", "method": {"name": "HSE06, without phonons or spin–orbit coupling, but for the values that name the coupling", "program": "dft"}, "notes": ["The change that spin–orbit coupling makes to the gap is from HSE06 made self-consistent with it."], "caution": "Some of these results are doubtful; see the notes after them.", "structure": {"cell": {"a": 12.68, "b": 7.314, "c": 6.909}, "sites": [["Hg", "4a", 0, 0.1765, 0], ["Hg", "8b", 0.1714, 0.338, 0.4805], ["Se", "4a", 0, 0.1703, 0.613], ["S", "8b", 0.1686, 0.3351, 0.1106]], "relaxed_in": "r²SCAN+rVV10", "starting_structure": "a calculated one from the Alexandria database"}, "values": {"band_gap_eV": 0.26, "gap_type": "direct", "valence_top_at": "Γ", "conduction_bottom_at": "Γ", "least_direct_gap_eV": 0.26, "band_gap_with_spin_orbit_eV": 0.23, "least_direct_gap_with_spin_orbit_eV": 0.23}, "ground_state": {"method": "r²SCAN+rVV10", "program": "dft", "energy_above_hull_meV_per_atom": 40, "band_gap_eV": 0.0, "band_gap_with_spin_orbit_eV": 0.0, "magnetic_order": "none"}, "notes_on_the_results": {"notes": ["In so narrow a gap the coupling may have inverted the bands, which this calculation doesn't check.", "The remaining notes are on the crystal's structure and ground state.", "The ground state's bands, in r²SCAN+rVV10, touch or overlap only slightly, and that functional can close a real gap."], "on_the_method": {"known_error": "In our tests on 27 semiconductors to which it gave under 1 eV, HSE06 missed the measured gap by 0.2 eV on average."}}, "run_times": {"this_property": ["HSE06 single point with band energies, 6 runs (12 atoms): from 30 s (3×3×3 k-mesh, bands at 2 k-points) to 82 s (60 k-points, bands at 5 k-points) on 16 vCPUs (AMD EPYC), summing to 5.1 min.", "HSE06+SOC single point with band energies, 3 runs (12 atoms, 36 k-points): from 3.9 min (bands at 1 k-point) to 5.8 min (bands at 5 k-points) on 32 vCPUs (AMD EPYC), summing to 15 min.", "Together these used 9.5 vCPU-hours."]}}